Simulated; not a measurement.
{"property": "adsorption energy", "adsorbate": "RuCp2", "adsorbate_name": "bis(cyclopentadienyl)ruthenium", "adsorbate_formula": "C10H10Ru", "surface": "bare Ru(10-10)", "definition": "The energy of the slab with one adsorbate, less those of the relaxed clean slab and the free adsorbate, so that a negative one means binding. It has no zero-point, thermal or spin–orbit term.", "method": "Plane-wave PAW DFT, with a dipole correction and Gaussian smearing of 0.2 eV, extrapolated to none. r²SCAN+rVV10 relaxed the slabs at a cutoff of 570 eV with a Γ-centred 3×3 mesh. rev-vdW-DF2 and vdW-DF2 each relaxed the lowest structure and its references again, with no search of its own (so a looser form may be lower in it) and with the slab scaled to its own lattice, at 510 eV (570 for vdW-DF2). The free adsorbate is in a box, at Γ with 0.01 eV of smearing, relaxed from a conformer that the learned potential OrbMol chose. The DFT code's cutoffs are the middle of a smooth edge, and its single points have its search for lower electronic states. The slab's runs have no spin, though r²SCAN+rVV10 would lower the clean one's free energy at this smearing by 0.22 eV by making it magnetic, which is probably an artefact.", "slab": "The slab was cut from the bulk crystal, with 8 atomic layers. The lowest 4 are held at the bulk's places. Its cell has 64 Ru, and one adsorbate on one side, which is 1.09 per nm².", "search": "The learned potential PET-MAD with D3 and another learned potential proposed poses from 240 starts and 48 further moves. DFT took a few steps in 17 trials, and went on to relax 8. The search was for the whole molecule, and didn't look for its reactions, whose products may lie much lower. A further search with PET-MAD, from 80 more starts, let the molecule's ligands slip on its metal, and DFT's trials include its best whole poses. Starts were put in contact, so a barrier may lie between the gas and a structure here.", "known_errors": "Against 16 measured energies of NH₃ and small organic molecules on Cu, Ag, Au and Pt, r²SCAN+rVV10 failed our check. It missed them by 0.22 eV on average (31% of their mean), always binding too strongly, and changes between like cases by 0.22 eV (42%). The other methods' errors in the energies were 11% in rev-vdW-DF2, 34% in vdW-DF2 and 55% in RPBE (4 cases). None of those adsorbates had Ru. Against the RPA on its own structures, on Cu, Ru, Mo and TiN, r²SCAN+rVV10 bound molecules more strongly by 0.42 eV on average (44%, in 38 cases), and atoms and radicals by 0.45 eV (12%, in 17). rev-vdW-DF2 did so by 21% and 13%. In 70 random cases, two searches that were at least as thorough as this one differed by over 0.05 eV in five (by up to 1.2 eV, or about 50%), and in a sixth only one of them found a minimum with the molecule whole. So a lower structure is missed in a few per cent or more. In 25 cases, 1.3 to 2 times the area moved the energy by 0.02 eV on average (1%), and 0.19 at most. On ten metallic faces two more held layers moved CO's and O's energies by 0.06 eV on average (2%), and by 0.13 at most.", "adsorption_energy_eV": {"r²SCAN+rVV10": -1.56, "rev-vdW-DF2": -1.31, "vdW-DF2": -0.68}, "agreement": "The 3 functionals agree on the sign. They span 0.88 eV, or 56% of r²SCAN+rVV10's value.", "lower_product_from_another_start": {"about": "So in r²SCAN+rVV10 the whole adsorbate is at best metastable. The barrier to this wasn't calculated and may be high, and other products may lie lower.", "binding": "It is split into C10H9Ru (bonded to the surface's Ru) and H (bonded to the surface's Ru). Within the adsorbate 4 Ru–C and 1 C–H bonds opened.", "energy_from_the_same_zero_eV": {"r²SCAN+rVV10": -4.4, "rev-vdW-DF2": -3.97, "vdW-DF2": -2.21}}, "log10_of_the_desorption_rate_per_s": {"about": "Only an estimate, which takes the binding energy for the barrier. Its prefactor of 1e16 per second is assumed, and could be off by two or three powers of ten. Each 0.1 eV of error in the energy is about another, and r²SCAN+rVV10 mostly binds too strongly, so the true rate is probably higher, and may lie outside the range. A reaction may come first.", "150 °C": {"r²SCAN+rVV10": -3, "range_over_the_functionals": [-3, 8]}, "300 °C": {"r²SCAN+rVV10": 2, "range_over_the_functionals": [2, 10]}}, "in_r²SCAN+rVV10": {"geometry": {"about": "A bond here is a distance within 0.4 Å of the sum of two covalent radii, or 0.3 Å with H.", "binding": "4 of its C are each bonded to 1 Ru of the surface.", "bonds_to_the_surface": {"adsorbate C (which had bonds to 2 C, 1 H and 1 Ru) to surface Ru": {"ang": [2.37, 2.37, 2.4, 2.4], "bond_index_ICOBI": [0.2, 0.2, 0.18, 0.17]}}, "height_of_its_lowest_C_over_the_outermost_Ru_ang": 2.21, "its_most_changed_bonds_free_and_adsorbed_ang": {"C–C": [[1.429, 1.465], [1.429, 1.465], [1.429, 1.464], [1.429, 1.442]], "Ru–C": [[2.178, 2.143], [2.177, 2.211], [2.177, 2.211], [2.178, 2.209]]}, "largest_move_in_the_slab_but_for_H_ang": {"Ru": 0.06}, "shortest_distance_to_its_periodic_images_ang": 5.93}, "parts_of_the_energy_eV": {"straining_the_slab": 0.07, "straining_the_adsorbate": 0.22, "between_its_periodic_images_without_the_slab": -0.01, "joining_the_two_in_those_shapes": -1.84}, "rVV10's_term_within_the_whole_eV": -0.72, "bader_charges_e": {"net_on_the_adsorbate's_atoms": -0.04, "at_its_closest_bonds_before_and_after": {"adsorbate C (which had bonds to 2 C, 1 H and 1 Ru)": [-0.11, -0.21], "surface Ru": [-0.06, 0.08]}}, "dipole_of_the_free_adsorbate_debye": 0.0, "work_function_clean_and_covered_eV": [4.83, 3.58], "d_band_centre_of_the_clean_site_from_the_fermi_level_eV": {"Ru": -1.62}, "structure": {"about": "In Å, from the slab's nearest atom, with z along the outward normal.", "cell_ang": [[10.788, 0.0, 0.0], [-5.394, 8.504, 0.0], [0.0, 0.0, 29.0]], "adsorbate": ["Ru -1.33 -0.03 4.09", "C -2.02 1.17 5.77", "C -0.60 1.15 5.77", "C -0.17 -0.21 5.91", "C -1.34 -1.03 6.02", "C -2.48 -0.18 5.92", "H -2.64 2.04 5.68", "H 0.05 2.00 5.66", "H 0.85 -0.56 5.94", "H -1.35 -2.10 6.13", "H -3.51 -0.50 5.96", "C -0.60 0.76 2.16", "C -2.07 0.76 2.16", "C -2.51 -0.63 2.32", "C -1.33 -1.45 2.48", "C -0.16 -0.62 2.31", "H 0.01 1.65 2.23", "H -2.69 1.64 2.23", "H -3.52 -0.96 2.48", "H -1.33 -2.53 2.55", "H 0.86 -0.95 2.47"], "nearest_atoms_of_the_slab": ["Ru 0.00 0.00 0.00", "Ru -2.69 0.00 0.00", "Ru 1.35 2.12 -0.73", "Ru 2.73 0.00 -0.06", "Ru -4.05 2.12 -0.73", "Ru -1.35 -2.15 -0.74", "Ru -1.35 2.15 -0.75", "Ru -5.42 0.00 -0.06", "Ru 0.01 -4.25 -0.07", "Ru -2.70 -4.25 -0.07", "Ru 1.36 -2.13 -0.73", "Ru -4.05 -2.13 -0.73", "Ru 0.01 4.25 -0.07", "Ru -2.70 4.25 -0.07"]}}, "as_the_other_functionals_relaxed_it": {"rev-vdW-DF2": {"lattice_longer_by_percent": 0.5, "bond_from_its_C_to_Ru_ang": 2.36}, "vdW-DF2": {"lattice_longer_by_percent": 3.6, "binding": "Its C is near enough to the surface's Ru for a long or partial bond.", "distance_from_its_C_to_Ru_ang": 2.77}}, "orbital_levels_from_the_vacuum_eV": {"about": "An empty level within 1.2 eV of the vacuum is left out.", "r²SCAN+rVV10": {"free_adsorbate": {"highest_filled": -4.82}}}, "runs_below": "They are those on the slab with its adsorbate, and any that ran out of memory. The references' had like inputs, and are left out with their warnings. The first steps were stopped after six on purpose, which the DFT code can call a failure.", "run_times": ["relaxations with a learned potential, and not DFT (85 atoms): 32 s on one shared H100.", "search for poses with the learned potential PET-MAD-S 1.6.0 and D3, 2 runs (85 atoms): 656 to 816 s each on 16 vCPUs (Intel Xeon).", "r²SCAN+rVV10 first steps from several poses in the DFT code, 5 runs (85 atoms): 949 to 3,488 s each on 8 vCPUs (AMD EPYC, Intel Xeon).", "r²SCAN+rVV10 relaxation, 8 runs (85 atoms): 248 to 3,469 s each on 8 vCPUs (AMD EPYC, Intel Xeon).", "run in the DFT code that needed more memory: 991 s on 8 vCPUs (Intel Xeon).", "r²SCAN+rVV10 single point (85 atoms): 1,231 s on 16 vCPUs (Intel Xeon).", "r²SCAN+rVV10 single point (85 atoms): 828 s on 8 vCPUs (Intel Xeon).", "rev-vdW-DF2 relaxation, 2 runs (85 atoms): 1,156 to 2,925 s each on 8 vCPUs (Intel Xeon).", "rev-vdW-DF2 single point, 2 runs (85 atoms): 197 to 297 s each on 8 vCPUs (Intel Xeon).", "vdW-DF2 relaxation, 2 runs (85 atoms): 1,668 to 2,313 s each on 8 vCPUs (Intel Xeon).", "vdW-DF2 single point, 2 runs (85 atoms): 288 to 297 s each on 8 vCPUs (Intel Xeon)."]}